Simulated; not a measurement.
{"formula": "Sr5P9", "space_group": "Fdd2", "property": "electric field gradients and quadrupole couplings", "method": {"name": "r²SCAN", "program": "dft", "known_error": "In our tests on 74 crystals, 83 quadrupole couplings of various elements lay typically 10% from the measured ones, and within 25% four times in five, though small ones can be far off."}, "notes": ["The gradients are for atoms at rest. Vzz is the tensor's principal value of largest size. A coupling is the size of eQVzz/h, for the isotope's tabulated quadrupole moment Q (Stone, IAEA, INDC(NDS)-0833, 2021). A site's number counts its element's sites in the structure's order."], "caution": "Some of these results are doubtful; see the notes after them.", "values": {"sites": {"Sr1": {"Vzz_1e21_V_per_m2": 4.21, "asymmetry": 0.46, "Vzz_axis": "at 88° to its shortest bond (to P)", "isotope": "87Sr", "quadrupole_coupling_size_MHz": 31.1, "highest_NQR_line_MHz": 5.09}, "Sr2": {"Vzz_1e21_V_per_m2": -2.94, "asymmetry": 0.55, "Vzz_axis": "at 80° to its shortest bond (to P)", "isotope": "87Sr", "quadrupole_coupling_size_MHz": 21.7, "highest_NQR_line_MHz": 3.52}, "Sr3": {"Vzz_1e21_V_per_m2": 3.42, "asymmetry": 0.33, "Vzz_axis": "at 36° to its shortest bond (to P)", "isotope": "87Sr", "quadrupole_coupling_size_MHz": 25.2, "highest_NQR_line_MHz": 4.17}, "P1": {"Vzz_1e21_V_per_m2": -10.3, "asymmetry": 0.68}, "P2": {"Vzz_1e21_V_per_m2": 8.18, "asymmetry": 0.76}, "P3": {"Vzz_1e21_V_per_m2": 10.5, "asymmetry": 0.29}, "P4": {"Vzz_1e21_V_per_m2": 8.14, "asymmetry": 0.72}, "P5": {"Vzz_1e21_V_per_m2": -9.28, "asymmetry": 0.84}}}, "structure": {"cell": {"a": 15.141, "b": 18.217, "c": 9.983}, "sites": [["Sr", "8a", 0, 0, 0], ["Sr", "16b", 0.0151, 0.1093, 0.3614], ["Sr", "16b", 0.0188, 0.1858, 0.7728], ["P", "8a", 0, 0, 0.5965], ["P", "16b", 0.0364, 0.3263, 0.5944], ["P", "16b", 0.1069, 0.2394, 0.4895], ["P", "16b", 0.1062, 0.1753, 0.056], ["P", "16b", 0.1119, 0.0332, 0.7217]], "relaxed_in": "r²SCAN", "starting_structure": "a guess, made by putting other elements into another crystal's structure, and relaxing or resizing it with learned potentials"}, "ground_state": {"method": "r²SCAN", "program": "dft", "energy_above_hull_meV_per_atom": 29, "magnetic_order": "none"}, "notes_on_the_results": {"notes": ["At P1, P2, P3, P4 and P5, a coarser mesh of k-points may change the gradient by up to a quarter, or by 0.04 × 10²¹ V/m² where it is small.", "Where the asymmetry is near 1, Vzz's sign and axis say little.", "The remaining notes are on the crystal's structure and ground state.", "The ground state's Fermi level lies about 0.5 eV below a gap of about 0.4 eV, with 2 holes between them for every 28 atoms."]}, "run_times": {"this_property": ["r²SCAN single point with electric field gradients, 2 runs (28 atoms): 21 s (105 k-points) and 35 s (189 k-points) on 16 vCPUs (AMD EPYC)."]}}